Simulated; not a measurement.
{"formula": "K2NaYF6", "space_group": "Fm-3m", "property": "infrared spectrum", "method": {"name": "r²SCAN, from the harmonic vibrations at Γ and the Born charges", "program": "dft", "known_error": "In our tests of r²SCAN on 200 measured infrared and Raman lines of 41 crystals, half of the frequencies were within 1.6% and nine in ten within 7%, soft ones worst, but no intensity was compared with a measurement."}, "notes": ["By symmetry, the optical modes are A1g + Eg + 2T2g, seen in Raman spectra alone; 4T1u, seen in infrared spectra alone; and T1g + T2u, seen in neither.", "Only a few kinds of bond are examined in naming a mode's motion, so it may also stretch others.", "The lines are at their harmonic, transverse frequencies, and a negative one is imaginary. Stability away from Γ wasn't calculated. Intensities are areas, averaged over directions and for a mole of the formula as it's written. A relative one has the largest as 100, and is null where symmetry forbids the line. Only the main shares of the kinetic energy are given.", "The remaining notes are on the crystal's structure and ground state.", "The gap of a halide in r²SCAN is typically 25 to 35% too narrow, by our tests."], "caution": "Some of these results are doubtful; see the notes after them.", "structure": {"cell": {"a": 8.727}, "sites": [["K", "8c", 0.25, 0.25, 0.25], ["Na", "4a", 0, 0, 0], ["Y", "4b", 0.5, 0.5, 0.5], ["F", "24e", 0.2536, 0, 0]], "relaxed_in": "r²SCAN", "starting_structure": "a calculated one from the Materials Project"}, "values": {"infrared_active_lines": 4, "strongest_line_cm-1": null, "as_calculated_for_the_unstable_structure": {"strongest_line_cm-1": 449, "its_intensity_km_per_mol": 1060, "total_intensity_km_per_mol": 1950, "highest_polar_longitudinal_frequency_cm-1": 518, "lines": [{"frequency_cm-1": -94, "symmetry": "T1g", "relative_intensity": null, "raman_active": false, "kinetic_energy": "F 100%", "motion": "turns YF₆ groups"}, {"frequency_cm-1": 20, "symmetry": "T1u", "relative_intensity": 55, "raman_active": false, "kinetic_energy": "K 64%, F 34%"}, {"frequency_cm-1": 45, "symmetry": "T2g", "relative_intensity": null, "raman_active": true, "kinetic_energy": "K 89%"}, {"frequency_cm-1": 68, "symmetry": "T2u", "relative_intensity": null, "raman_active": false, "kinetic_energy": "F 100%", "motion": "bends YF₆ groups"}, {"frequency_cm-1": 173, "symmetry": "T1u", "relative_intensity": 27, "raman_active": false, "kinetic_energy": "F 49%, Y 33%", "motion": "bends YF₆ groups"}, {"frequency_cm-1": 207, "symmetry": "T2g", "relative_intensity": null, "raman_active": true, "kinetic_energy": "F 89%", "motion": "bends YF₆ groups"}, {"frequency_cm-1": 265, "symmetry": "T1u", "relative_intensity": 2, "raman_active": false, "kinetic_energy": "Na 82%, Y 17%"}, {"frequency_cm-1": 421, "symmetry": "Eg", "relative_intensity": null, "raman_active": true, "kinetic_energy": "F 100%", "motion": "stretches Y–F antisymmetrically"}, {"frequency_cm-1": 449, "symmetry": "T1u", "relative_intensity": 100, "raman_active": false, "kinetic_energy": "F 79%, Y 18%", "motion": "stretches Y–F antisymmetrically"}, {"frequency_cm-1": 519, "symmetry": "A1g", "relative_intensity": null, "raman_active": true, "kinetic_energy": "F 100%", "motion": "stretches Y–F symmetrically"}]}}, "ground_state": {"method": "r²SCAN", "program": "dft", "energy_above_hull_meV_per_atom": 50, "magnetic_order": "none"}, "notes_on_the_results": {"notes": ["No line or strength counts as a value, since the structure is unstable.", "The Born charges, as means over directions and each element's atoms, are 1.16 for K, 1.09 for Na, 3.28 for Y and −1.12 for F. A line's dipole needn't follow from the mean Born charges, since their principal values run from −1.56 to −0.90 for F. A flat surface's strongest phonon polariton, at which the permittivity is −1, lies at 494 cm⁻¹.", "An imaginary frequency means that in r²SCAN the crystal would distort along that vibration. Moving the atoms along the vibration at 94i cm⁻¹ would lower the space group to I4/m, R-3 or C2/m, or further, depending on how its components are combined.", "The polar mode at 20 cm⁻¹ is so soft that a small error in the forces would move it far."]}, "run_times": {"this_property": ["r²SCAN DFPT Γ-point phonons, permittivity and Born charges with their ground state (10 atoms, 4×4×4 k-mesh, further k-points of its own for the field's response): 37 s on 4 vCPUs (AMD EPYC)."]}}